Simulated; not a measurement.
{"formula": "RbPb2Br5", "space_group": "I4/mcm", "property": "relaxed structure and ground state", "method": {"name": "revPBE", "program": "dft", "in_general": "The crystal is relaxed with density functional theory in a plane-wave PAW code, using revPBE, a GGA functional, with spin. DFT starts from a learned potential's guess (PET-MAD or PET-OMat) where that lies near the starting structure, and from the starting structure too where the guess goes far. A few collinear magnetic orders are tried wherever a moment survives, and the relaxation keeps the starting symmetry unless such an order lowers it. All this is at 0 K, for perfectly ordered crystals, without zero-point energy, spin–orbit coupling, a Hubbard U or long-range dispersion forces.", "caveats": ["Spin–orbit coupling, which is left out, may narrow this gap. In our tests on 186 insulators with lead, pooled over methods from PBE and r²SCAN to hybrids and G₀W₀, it took 0.3 eV off the gap in the median, and up to 1.4."]}, "values": {"volume_Å3_per_atom": 39.16, "density_g_per_cm3": 4.77, "formation_energy_eV_per_atom": -1.139, "band_gap_eV": 3.1, "least_direct_gap_eV": 3.14, "magnetic_order": "none"}, "structure": {"cell": {"a": 8.783, "c": 16.246}, "sites": [["Rb", "4a", 0, 0, 0.25], ["Pb", "8h", 0.1766, 0.6766, 0], ["Br", "4c", 0, 0, 0], ["Br", "16l", 0.1575, 0.6575, 0.3748]], "relaxed_in": "revPBE", "starting_structure": "a measured one from the Crystallography Open Database", "before_relaxation": {"space_group": "I4/mcm", "cell": {"a": 8.41, "c": 14.5}, "sites": [["Rb", "4a", 0, 0, 0.25], ["Pb", "8h", 0.158, 0.658, 0], ["Br", "4c", 0, 0, 0], ["Br", "16l", 0.163, 0.663, 0.365]]}}, "measured": ["Measured at an unlisted temperature: a = 8.410 Å and c = 14.500 Å (Journal of the Chemical Society, page 119, 1937; COD 1010211). Cells that old were often given in kX units, and so may be 0.2% too short. The relaxed volume is 22.2% larger. In the measured cell, the relaxed fractional coordinates put every atom within 0.23 Å of its measured place. One Rb atom's nearest neighbours in the measured crystal include Br at 3.62 Å, and in the relaxed one those two lie 4.06 Å apart."], "notes_on_the_results": {"notes": ["Relaxed RbPb₂Br₅: space group I4/mcm, 16 atoms in the primitive cell, 39.16 Å³ per atom, 4.77 g/cm³", "Neighbours: Rb has 10 Br (8 at 3.88 and 2 at 4.06 Å). Pb has 4 Br (2 at 2.90 and 2 at 3.24 Å) [PbBr₄, all to one side, with angles of 78, 89 and 147°; 4 more Br at 3.58 Å]. Br1 has 4 Pb at 3.24 Å and 2 Rb at 4.06 Å. Br2 has 1 Pb at 2.90 Å and 2 Rb at 3.88 Å.", "Formation energy: −1.139 eV per atom, from bcc Rb (space group Im-3m), fcc Pb (space group Fm-3m) and solid Br₂ (space group Cmce).", "Magnetism: no moments survive from a start with parallel spins.", "Band gap (revPBE): 3.10 eV, indirect, from a point near k = (0.5, 0, 0.03) to the zone-boundary point k = (0, 0, 1). The least direct gap is 3.14 eV, at the zone-boundary point k = (0, 0, 1). Spin–orbit coupling, which is left out, may narrow this gap. In our tests on 186 insulators with lead, pooled over methods from PBE and r²SCAN to hybrids and G₀W₀, it took 0.3 eV off the gap in the median, and up to 1.4. Here k is in the reciprocal axes of the conventional cell."]}, "run_times": {"this_calculation": ["revPBE single point (16 atoms, 16 k-points, spin-polarised): 17 s on 4 vCPUs (Intel Xeon).", "revPBE relaxation, 2 runs (16 atoms, 16 k-points, 6 steps): 19 to 23 s each on 4 vCPUs (Intel Xeon).", "revPBE relaxation (16 atoms, 75 k-points, 2 steps): 7 s on 16 vCPUs (AMD EPYC).", "revPBE single point with band energies, 2 runs (16 atoms, 16 k-points): 18 s (bands at 31 k-points) and 27 s (bands at 38 k-points) on 4 vCPUs (Intel Xeon).", "Together these used 8.8 vCPU-minutes."]}}